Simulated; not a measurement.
{"formula": "Na2Ce2US6", "space_group": "C2/m", "property": "relaxed structure and formation energy", "method": {"name": "r²SCAN+rVV10", "program": "dft", "known_error": "On compounds of Pa to Cm in our tests, with or without rVV10, it missed over 50 measured formation enthalpies by 0.07 to 0.08 eV per atom and 147 volumes by 2.2% on average. Its competing phases and elements may have used any of our builds. Put on one zero, their energies agreed within 0.13 meV per atom in nine of ten, but about one magnetic run in fifty ended in another state."}, "notes": ["A learned potential took the relaxation's first steps, and DFT finished it. No distortion of lower symmetry was looked for, except any that an order of spins or orbitals brings, so the crystal may be unstable against one.", "In our tests the cohesive energies of Th to Cm missed by up to 1 eV per atom.", "A label such as S1 counts that element's sites, in the structure's order.", "The formation energy is relative to bcc Na, fcc Ce, α-U and orthorhombic S₈.", "r²SCAN leaves the 4f electron of trivalent Ce at the Fermi level, which can make an insulator a metal. A partly filled 4f shell has several states in r²SCAN, and a calculation can end in one that is up to 0.1 eV per atom above the lowest.", "A partly filled 5f shell has several states in r²SCAN, and a calculation can end in one that is up to 0.1 eV per atom above the lowest, with another gap and another ranking of the magnetic orders.", "The moments on uranium are the spins alone, without the orbital moment, which opposes the spin and is usually as large or larger. The real moments on uranium, and their order, may be quite different, or they may vanish.", "Uranium has no stable isotope, so this crystal is radioactive.", "r²SCAN+rVV10 can choose the wrong magnetic order, or give one to a crystal that really has none.", "The moment on Ce is the spin alone, without the orbital moment, which opposes the spin and is usually larger."], "caution": "Some of these results are doubtful; see the notes after them.", "values": {"formation_energy_eV_per_atom": -1.961, "cohesive_energy_eV_per_atom": 5.18, "band_gap_eV": 0.21, "gap_is_direct": true, "least_direct_gap_eV": 0.21, "density_g_per_cm3": 4.38, "volume_Å3_per_atom": 26.1, "magnetic_order": "ferromagnetic", "kind_of_order_is_decided_in_this_method": false, "net_moment_μB_per_formula_unit": 4.0, "dimensions_of_bonding": 3, "is_polar": false, "nearest_neighbours_Å": {"U–S": 2.69, "Ce–S": 2.82, "Na–S": 2.91}, "neighbours": {"Na": "6 S (2 at 2.91, 2 at 2.93 and 2 at 2.99 Å) [NaS₆ octahedron, angles 85 to 93°]", "Ce": "6 S (2 at 2.82, 2 at 2.86 and 2 at 2.87 Å) [CeS₆ octahedron, angles 82 to 98°]", "U": "6 S (2 at 2.69 and 4 at 2.75 Å) [US₆ octahedron, angles 85 to 95°]", "S1": "1 U at 2.69 Å, 2 Ce at 2.86 Å and 2 Na at 2.93 Å", "S2": "1 U at 2.75 Å, 2 Ce at 2.82 and 2.87 Å and 2 Na at 2.91 and 2.99 Å"}}, "structure": {"cell": {"a": 7.195, "b": 12.361, "c": 6.879, "beta": 110.19}, "sites": [["Na", "4g", 0, 0.1695, 0], ["Ce", "4h", 0, 0.335, 0.5], ["U", "2c", 0, 0, 0.5], ["S", "4i", 0.2368, 0, 0.2706], ["S", "8j", 0.2337, 0.1637, 0.7287]], "relaxed_in": "r²SCAN+rVV10", "before_relaxation": {"source": "a calculated one from the Alexandria database", "space_group": "C2/m", "cell": {"a": 7.128, "b": 12.239, "c": 7.062, "beta": 109.4}, "sites": [["Na", "4g", 0, 0.1685, 0], ["Ce", "4h", 0, 0.3354, 0.5], ["U", "2c", 0, 0, 0.5], ["S", "4i", 0.243, 0, 0.2768], ["S", "8j", 0.2324, 0.1644, 0.7215]]}}, "notes_on_the_results": {"notes": ["Through its 6 S, Na shares edges with 3 Na, 4 Ce and 2 U, and corners with 4 Ce and 2 U. Through its 6 S, Ce shares edges with 4 Na, 3 Ce and 3 U, and corners with 4 Na. Through its 6 S, U shares edges with 4 Na and 6 Ce, and corners with 4 Na.", "No energy above the hull was calculated in this method.", "The magnetic order is undecided, since the lowest states are too close to rank with confidence.", "An order of the f orbitals strains the crystal by up to 0.2%, which is averaged out in the structure that is given.", "The band gap is direct, at the zone-boundary point k = (0, 0, 0.5). Both edges of the gap belong to the majority spin. The valence bands are as high at Γ, to within 0.01 eV. The conduction bands are as low at a point near k = (0.13, 0.12, −0.42), to within 0.01 eV. r²SCAN puts the filled 5f levels of uranium too high and the empty ones too low, so the real gap may be much wider than r²SCAN's. Here k is in the reciprocal axes of the conventional cell.", "The f electrons can settle in several states here, and a plain start needn't reach the lowest. So after a first relaxation and search of the magnetic orders, the DFT code searched for it, on coarse settings and with no symmetry imposed. The r²SCAN+rVV10 structure and order were then found again, starting from that search's orbitals, which have less symmetry than the structure that is given, as the final ones may. A lower state may still exist, as in a larger cell. Each search of the orbitals was also tried with a negligible U, of 10⁻⁶ eV, which can change where it ends. The crystal isn't compared with competing phases, since their orbitals weren't searched in that way. The ground state wasn't run with spin–orbit coupling."]}, "run_times": {"relaxation_and_ground_state": ["The learned potential PET-OMat, first guess at the structure, which DFT may not use (11 atoms): 8 s on 4 vCPUs (Intel Xeon).", "r²SCAN+rVV10 single point, 29 runs: from 41 s (11 atoms, 48 k-points, light settings) to 12 min (44 atoms, 12 k-points, spin-polarised, light settings) on 4 vCPUs (Intel Xeon), summing to 93 min.", "r²SCAN+rVV10 single point, 20 runs (spin-polarised): from 40 s (11 atoms, 150 k-points, light settings) to 20 min (44 atoms, 48 k-points) on 16 vCPUs, summing to 73 min.", "r²SCAN+rVV10 relaxation, 9 runs (spin-polarised): from 3.0 min (11 atoms, 150 k-points, 2 steps) to 14 min (11 atoms, 135 k-points, 5 steps) on 16 vCPUs (Intel Xeon), summing to 73 min.", "r²SCAN+rVV10 relaxation (11 atoms, 64 k-points, spin-polarised, 8 steps): 46 min on 4 vCPUs (Intel Xeon).", "r²SCAN+rVV10 single point, 5 runs (light settings): from 14 s (11 atoms, 5×5×5 k-mesh) to 76 s (22 atoms, 90 k-points, spin-polarised) on 16 vCPUs (Intel Xeon), summing to 3.6 min.", "r²SCAN+rVV10 single point, with its SCF unconverged (11 atoms, 5×5×5 k-mesh, spin-polarised, light settings): 2.1 min on 16 vCPUs (Intel Xeon).", "r²SCAN+rVV10 search for the lowest filling of the orbitals, 6 runs (spin-polarised, light settings): from 81 s (11 atoms, 12 k-points) to 7.5 min (22 atoms, 4 k-points) on 4 vCPUs (Intel Xeon), summing to 25 min.", "r²SCAN+rVV10 single point with band energies (11 atoms, 192 k-points, bands at 259 k-points, spin-polarised): 2.7 min on 16 vCPUs (Intel Xeon).", "r²SCAN+rVV10 single point with band energies (11 atoms, 192 k-points, bands at 39 k-points, spin-polarised): 7.3 min on 4 vCPUs (Intel Xeon).", "Together these used 53 vCPU-hours."]}}